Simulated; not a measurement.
{"title": "Li dissolved in WC", "series": ["Guests in WC, between the sites", "Guests in WC, on the W site", "Li in conducting carbides, between the sites", "Li in conducting carbides, on a metal's site"], "method": "Plane-wave PAW DFT in our DFT code, in a neutral periodic cell of the ideal crystal, of fixed size, at 0 K, with no zero-point energy or spin–orbit coupling. The learned potential PET-OMat-S 1.0 proposed starting structures, and gives none of the values. r²SCAN relaxed them with quicker settings: a 2×2×2 k-mesh, a smearing of 0.2 eV, coarser grids, larger cores for a host's late metals, and plane waves that fade out around 390 eV. r²SCAN's energies are single points at those structures, on a 6×6×6 mesh (interpolated from a coarser one) with that cutoff at 390 eV and a search for lower electronic and magnetic states, and are extrapolated from a smearing of 0.1 eV to none. PBEsol, RPBE and optB86b-vdW gave single points on the coarse mesh, with spin only where r²SCAN has moments and with those structures stretched to each one's own lattice, and take r²SCAN's correction for the mesh.", "definitions": "A solution energy is that of putting one guest atom in the crystal, and is positive where that costs energy. The guest comes from body-centred cubic Li. A removed host atom goes to a reservoir at either of two limits. Each is where the host meets that pure element (body-centred cubic W; diamond) or, if that comes first, where the other element's vacancies cost nothing. Each method has its own limits, which are named as in r²SCAN. These are outer bounds, which ignore antisites, the host's other compounds and any that the guest would form. A relaxation volume is by how much the defect would swell the crystal at a fixed shape (which the bulk modulus also assumes), from the cell's pressure. The strain energy is roughly what that swelling would take off the solution energy, and hasn't been taken off. A route's highest saddle includes the making of any vacancy, and so is its activation energy in equilibrium, along its easiest direction. Routes and sites that aren't listed aren't compared, and may be lower.", "known_errors": "These solution energies haven't been checked against measurements. Interstitials' barriers in compounds haven't been checked against measurements. In compounds, activation energies were on average 51% off the measured ones, and 9 of 10 were too high. That misses our mark for the values. In tests, a final mesh 1.6 times as dense moved 9 solution energies by 0.03 eV on average (0.9% of their size, and 0.06 eV at most). Cells of twice the size moved 15 solution energies by 0.05 eV on average (1.4% of their size, and 0.19 eV at most). VASP in our DFT code's place moved 9 solution energies by 0.01 eV on average (0.3% of their size, and 0.03 eV at most).", "host": {"name": "WC", "structure": "WC type", "space_group": "P-6m2 (187)", "r²SCAN lattice constants, Å": [2.913, 2.913, 2.836], "r²SCAN bulk modulus, GPa": 404, "supercell": "128 sites, at least 11.34 Å from their images", "formation energy, eV per atom": {"r²SCAN": -0.23, "PBEsol": -0.25, "RPBE": -0.2, "optB86b-vdW": -0.25}, "r²SCAN mean Bader charges, e": {"W": 1.49, "C": -1.49}, "r²SCAN chemical potentials, in eV from the pure elements'": {"W-rich": {"W": 0.0, "C": -0.46}, "C-rich": {"W": -0.46, "C": 0.0}}}, "sites": {"on the W site": {"solution energy, eV": {"against pure W": {"r²SCAN": 4.27, "PBEsol": 4.43, "RPBE": 4.04, "optB86b-vdW": 4.24}, "W-rich": {"r²SCAN": 4.27, "PBEsol": 4.43, "RPBE": 4.04, "optB86b-vdW": 4.24}, "C-rich": {"r²SCAN": 3.81, "PBEsol": 3.93, "RPBE": 3.63, "optB86b-vdW": 3.75}}, "agreement": "r²SCAN, PBEsol, RPBE and optB86b-vdW put its value against pure W from 4.04 to 4.43 eV, a spread of 9% of r²SCAN's value.", "in r²SCAN": {"guest's nearest atoms' distances, Å": {"C": [2.29, 2.29, 2.3, 2.3, 2.3, 2.3], "W": [2.77, 2.77, 2.9, 2.9, 2.9, 2.9, 2.9, 2.9]}, "guest's Bader charge, e": 0.85, "guest's Bader volume, Å³": 2.8, "guest's moment, μB": 0.0, "relaxation volume, Å³": -0.8, "those distances in the perfect crystal, Å": {"C": [2.2, 2.2, 2.2, 2.2, 2.2, 2.2], "W": [2.84, 2.84]}, "guest's distance from the site, Å": 0.0, "largest move of a host atom, Å": 0.1, "strain energy of the fixed cell, eV": 0.0, "atoms around the guest (x y z from it, Å)": "C 1.53 -0.88 1.46; C 1.53 -0.88 -1.46; C 0.00 1.77 -1.46; C 0.00 1.77 1.46; C -1.54 -0.88 1.46; C -1.54 -0.88 -1.46; W -0.01 0.00 -2.77; W -0.01 0.00 2.77; W 2.90 -0.02 0.00; W 1.46 -2.50 0.00; W 1.43 2.52 0.00; W -1.47 -2.50 0.00; W -1.44 2.52 0.00; W -2.90 -0.02 0.00"}}, "added, as an interstitial": {"solution energy, eV": {"r²SCAN": 2.54, "PBEsol": 2.56, "RPBE": 2.67, "optB86b-vdW": 2.55}, "agreement": "r²SCAN, PBEsol, RPBE and optB86b-vdW put it from 2.54 to 2.67 eV, a spread of 5% of r²SCAN's value.", "in r²SCAN": {"form": "The guest lies off the sites, 1.68 Å from the nearest.", "guest's nearest atoms' distances, Å": {"C": [1.76, 1.76, 1.76], "W": [2.26, 2.26, 2.26, 2.26, 2.26, 2.26]}, "guest's Bader charge, e": 0.74, "guest's Bader volume, Å³": 1.8, "guest's moment, μB": 0.0, "relaxation volume, Å³": 5.7, "atoms around the guest (x y z from it, Å)": "C 1.52 0.88 0.00; C 0.00 -1.76 0.00; C -1.52 0.88 0.00; W 1.50 -0.87 1.45; W 1.50 -0.87 -1.45; W 0.00 1.73 1.45; W -1.50 -0.87 1.45; W -1.50 -0.87 -1.45; W 0.00 1.73 -1.45; C -1.46 0.84 2.84; C 0.00 -1.69 2.84; C 1.46 0.85 2.84; C -1.46 0.84 -2.84; C 0.00 -1.69 -2.84; C 1.46 0.85 -2.84; C 2.92 -1.69 0.00; C -2.92 -1.69 0.00; C 0.00 3.37 0.00", "strain energy of the fixed cell, eV": 0.03}}}, "compared": {"W-rich": {"lowest of these sites": {"r²SCAN": "interstitial", "PBEsol": "interstitial", "RPBE": "interstitial", "optB86b-vdW": "interstitial"}, "each route's highest saddle over the guest on its lowest site, eV": {"as an interstitial": {"r²SCAN": 5.45, "PBEsol": 4.94, "RPBE": 4.94, "optB86b-vdW": 5.06}, "by W vacancies": {"r²SCAN": 10.55, "PBEsol": 11.17, "RPBE": 9.74, "optB86b-vdW": 10.68}}, "lowest of these routes": {"r²SCAN": "as an interstitial", "PBEsol": "as an interstitial", "RPBE": "as an interstitial", "optB86b-vdW": "as an interstitial"}}, "C-rich": {"lowest of these sites": {"r²SCAN": "interstitial", "PBEsol": "interstitial", "RPBE": "interstitial", "optB86b-vdW": "interstitial"}, "each route's highest saddle over the guest on its lowest site, eV": {"as an interstitial": {"r²SCAN": 5.45, "PBEsol": 4.94, "RPBE": 4.94, "optB86b-vdW": 5.06}, "by W vacancies": {"r²SCAN": 9.62, "PBEsol": 10.19, "RPBE": 8.92, "optB86b-vdW": 9.7}}, "lowest of these routes": {"r²SCAN": "as an interstitial", "PBEsol": "as an interstitial", "RPBE": "as an interstitial", "optB86b-vdW": "as an interstitial"}}}, "run_times": ["r²SCAN relaxation of the perfect supercell, in our DFT code (128 atoms): 47 s on 16 vCPUs (AMD EPYC).", "r²SCAN single points at the full cutoff, on the fine mesh with a search for lower electronic states, and on the coarse mesh, in our DFT code, 5 runs (128 to 129 atoms): 503 to 1,493 s each on 16 vCPUs (AMD EPYC, Intel Xeon).", "single points in PBEsol, RPBE, optB86b-vdW, in our DFT code, 3 runs (128 to 129 atoms): 96 to 384 s each on 8 vCPUs (AMD EPYC, Intel Xeon).", "relaxations of a reference crystal or molecule in each functional, in our DFT code, 8 runs (1 to 8 atoms): 4 to 17 s each on 8 vCPUs (AMD EPYC).", "a search for single sites' forms with the learned potential PET-OMat-S 1.0, which only proposes structures (128 atoms): 49 s on 4 vCPUs (AMD EPYC).", "r²SCAN relaxations of one site, in our DFT code (128 atoms): 55 s on 8 vCPUs (AMD EPYC).", "a search for forms and paths with the learned potential PET-OMat-S 1.0, which only proposes structures (129 atoms): 5,012 s on 8 vCPUs (AMD EPYC).", "a stretch of the search for the lowest path, which is many r²SCAN relaxations and elastic bands, in our DFT code, 4 runs (129 atoms): 1,202 to 3,803 s each on 16 vCPUs (Intel Xeon).", "a search for forms and paths with the learned potential PET-MAD-S 1.6, which only proposes structures (129 atoms): 1,203 s on 8 vCPUs (AMD EPYC)."]}